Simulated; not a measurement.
{"series": "Displacing O, bonded to 6 Mg, in MgO (rock salt structure)", "what_changes": "the kick's direction (indexed in cubic axes)", "about": "These values are gathered from the members' own records, and the series may have further members that aren't given here. A pair of members is compared in the methods that have both. The methods disagree on it if two put it in opposite orders, each by more than any stated margin, and it's otherwise too close to tell if one is within that margin. Signs are counted likewise. A percentage is null where the mean size is within the margin. Agreement between methods doesn't show that they're right.", "quantities": [{"quantity": "the threshold displacement energy for any lasting damage, in eV", "methods_and_checks": ["Molecular dynamics in r²SCAN, in VASP, from rest, in cells of about 140 to 200 atoms. The damage may be among any of the crystal's elements, and not only the struck one. In oxides this method missed its check against measurements. It sets r²SCAN's least threshold for a vacancy and an interstitial, over 10 to 16 directions, against one study's least threshold for each atom, as measured by irradiation with electrons: Al in Al2O3, 16.4 against 18 eV (−9%, Radiation Effects 74, 181 (1983)); O in Al2O3, 21.6 against 76 eV (−72%, Radiation Effects 74, 181 (1983)); O in MgO, 19.7 against 49 eV (−60%, J. Chem. Phys. 90, 807 (1989)). Other measurements for O in Al2O3 run from 40 to 90 eV. The median error is 60%, against a pass mark of 25%. Of the 3 pairs whose measured values differ by a factor of 1.5 or more, 3 are in the right order, against a mark of 80%, and the error in their log ratios is 81% of those ratios' size, against a mark of 50%. That is 3 of the 6 atoms that were planned, and the rest were left out for their cost and their little use in chips. Our damage may be among any element and has to last only a picosecond or less, whereas a measurement is put down to one element, and sees only defects that last far longer. The cause of the miss isn't known. These lowest pairs were each run for 0.5 ps at about 280 K and at 890 K. That of O in Al2O3 healed in one of its two runs, but the next lowest, at 23.7 eV, lasted, as did the other two."], "members": [{"member": "about 3° off [1 0 0], 3° from pointing at a bonded neighbour", "note": "The site that is emptied is one of Mg.", "r²SCAN": 102.0, "PBEsol": 93.0}, {"member": "about 3° off [1 1 1], 53° from pointing at a bonded neighbour", "r²SCAN": 64.5}, {"member": "about 3° off [1 1 0], 44° from pointing at a bonded neighbour", "r²SCAN": 19.7}, {"member": "about 3° off [2 1 1], 33° from pointing at a bonded neighbour", "note": "With the plain file Mg, which other directions use, two Mg atoms came within 1.32 Å, where that file's repulsion is about 15% too weak, or more.", "r²SCAN": 41.0}, {"member": "random direction 1, along [−0.73 −0.14 −1], 37° from pointing at a bonded neighbour", "r²SCAN": 26.0}, {"member": "random direction 2, along [0.2 −0.44 1], 26° from pointing at a bonded neighbour", "r²SCAN": 41.0}, {"member": "random direction 3, along [0.59 −0.85 −1], 46° from pointing at a bonded neighbour", "r²SCAN": 34.2}, {"member": "random direction 4, along [−0.38 0.53 1], 33° from pointing at a bonded neighbour", "r²SCAN": 34.2}, {"member": "random direction 5, along [−0.24 −0.73 1], 37° from pointing at a bonded neighbour", "note": "In this direction the damage was watched three times as long as in others, since that of one kick had healed, or seemed to change, after the usual time.", "r²SCAN": 28.4}, {"member": "random direction 6, along [0.63 1 −0.58], 40° from pointing at a bonded neighbour", "note": "With the plain file Mg, which other directions use, two Mg atoms came within 1.32 Å, where that file's repulsion is about 15% too weak, or more.", "r²SCAN": 77.5}]}, {"quantity": "the threshold displacement energy for a vacancy and an interstitial, in eV", "methods_and_checks": ["Molecular dynamics in r²SCAN, in VASP, from rest, in cells of about 140 to 200 atoms. The damage may be among any of the crystal's elements, and not only the struck one. In oxides this method missed its check against measurements. It sets r²SCAN's least threshold for a vacancy and an interstitial, over 10 to 16 directions, against one study's least threshold for each atom, as measured by irradiation with electrons: Al in Al2O3, 16.4 against 18 eV (−9%, Radiation Effects 74, 181 (1983)); O in Al2O3, 21.6 against 76 eV (−72%, Radiation Effects 74, 181 (1983)); O in MgO, 19.7 against 49 eV (−60%, J. Chem. Phys. 90, 807 (1989)). Other measurements for O in Al2O3 run from 40 to 90 eV. The median error is 60%, against a pass mark of 25%. Of the 3 pairs whose measured values differ by a factor of 1.5 or more, 3 are in the right order, against a mark of 80%, and the error in their log ratios is 81% of those ratios' size, against a mark of 50%. That is 3 of the 6 atoms that were planned, and the rest were left out for their cost and their little use in chips. Our damage may be among any element and has to last only a picosecond or less, whereas a measurement is put down to one element, and sees only defects that last far longer. The cause of the miss isn't known. These lowest pairs were each run for 0.5 ps at about 280 K and at 890 K. That of O in Al2O3 healed in one of its two runs, but the next lowest, at 23.7 eV, lasted, as did the other two."], "members": [{"member": "about 3° off [1 0 0], 3° from pointing at a bonded neighbour", "note": "The site that is emptied is one of Mg.", "r²SCAN": 102.0}, {"member": "about 3° off [1 1 1], 53° from pointing at a bonded neighbour", "r²SCAN": 64.5}, {"member": "about 3° off [1 1 0], 44° from pointing at a bonded neighbour", "r²SCAN": 19.7}, {"member": "about 3° off [2 1 1], 33° from pointing at a bonded neighbour", "note": "With the plain file Mg, which other directions use, two Mg atoms came within 1.32 Å, where that file's repulsion is about 15% too weak, or more.", "r²SCAN": 41.0}, {"member": "random direction 1, along [−0.73 −0.14 −1], 37° from pointing at a bonded neighbour", "r²SCAN": 26.0}, {"member": "random direction 2, along [0.2 −0.44 1], 26° from pointing at a bonded neighbour", "r²SCAN": 41.0}, {"member": "random direction 3, along [0.59 −0.85 −1], 46° from pointing at a bonded neighbour", "r²SCAN": 34.2}, {"member": "random direction 4, along [−0.38 0.53 1], 33° from pointing at a bonded neighbour", "r²SCAN": 34.2}, {"member": "random direction 5, along [−0.24 −0.73 1], 37° from pointing at a bonded neighbour", "note": "In this direction the damage was watched three times as long as in others, since that of one kick had healed, or seemed to change, after the usual time.", "r²SCAN": 28.4}, {"member": "random direction 6, along [0.63 1 −0.58], 40° from pointing at a bonded neighbour", "note": "With the plain file Mg, which other directions use, two Mg atoms came within 1.32 Å, where that file's repulsion is about 15% too weak, or more.", "r²SCAN": 77.5}]}, {"quantity": "the energy stored in the relaxed damage that the weakest damaging kick leaves, in eV", "methods_and_checks": ["Single points in VASP, without spin, on the damage that r²SCAN's molecular dynamics left, relaxed in r²SCAN. The members' damage may be of different kinds. These energies haven't been checked against measurements."], "members": [{"member": "about 3° off [1 0 0], 3° from pointing at a bonded neighbour", "note": "The site that is emptied is one of Mg.", "r²SCAN": 9.91, "PBEsol": 9.74, "RPBE": 10.17, "HSE06": 9.76}, {"member": "about 3° off [1 1 1], 53° from pointing at a bonded neighbour", "r²SCAN": 10.05, "PBEsol": 9.31, "RPBE": 9.8, "HSE06": 9.68}, {"member": "about 3° off [1 1 0], 44° from pointing at a bonded neighbour", "r²SCAN": 10.06, "PBEsol": 9.32, "RPBE": 9.8, "HSE06": 9.68}, {"member": "about 3° off [2 1 1], 33° from pointing at a bonded neighbour", "note": "With the plain file Mg, which other directions use, two Mg atoms came within 1.32 Å, where that file's repulsion is about 15% too weak, or more.", "r²SCAN": 10.1, "PBEsol": 9.35, "RPBE": 9.92, "HSE06": 9.73}, {"member": "random direction 1, along [−0.73 −0.14 −1], 37° from pointing at a bonded neighbour", "r²SCAN": 10.04, "PBEsol": 9.31, "RPBE": 9.83, "HSE06": 9.67}, {"member": "random direction 2, along [0.2 −0.44 1], 26° from pointing at a bonded neighbour", "r²SCAN": 10.04, "PBEsol": 9.31, "RPBE": 9.8, "HSE06": 9.68}, {"member": "random direction 3, along [0.59 −0.85 −1], 46° from pointing at a bonded neighbour", "r²SCAN": 10.05, "PBEsol": 9.31, "RPBE": 9.8, "HSE06": 9.67}, {"member": "random direction 4, along [−0.38 0.53 1], 33° from pointing at a bonded neighbour", "r²SCAN": 10.05, "PBEsol": 9.31, "RPBE": 9.8, "HSE06": 9.67}, {"member": "random direction 5, along [−0.24 −0.73 1], 37° from pointing at a bonded neighbour", "note": "In this direction the damage was watched three times as long as in others, since that of one kick had healed, or seemed to change, after the usual time.", "r²SCAN": 10.05, "PBEsol": 9.31, "RPBE": 9.8, "HSE06": 9.68}, {"member": "random direction 6, along [0.63 1 −0.58], 40° from pointing at a bonded neighbour", "note": "With the plain file Mg, which other directions use, two Mg atoms came within 1.32 Å, where that file's repulsion is about 15% too weak, or more.", "r²SCAN": 10.1, "PBEsol": 9.34, "RPBE": 9.88, "HSE06": 9.72}], "agreement": {"margin": 0.2, "all methods": {"on_each_member's_sign": {"agree": 10, "disagree": 0}, "on_each_pair's_order": {"agree": 0, "disagree": 0, "too_close_to_tell": 45}}, "PBEsol against r²SCAN": {"on_each_member's_sign": {"agree": 10, "disagree": 0}, "on_each_pair's_order": {"agree": 0, "disagree": 0, "too_close_to_tell": 45}, "mean_difference": -0.684, "mean_absolute_difference_as_percent_of_the_mean_size": 6.8, "mean_absolute_difference_in_changes_between_members_as_percent_of_their_mean_size": null}, "RPBE against r²SCAN": {"on_each_member's_sign": {"agree": 10, "disagree": 0}, "on_each_pair's_order": {"agree": 0, "disagree": 0, "too_close_to_tell": 45}, "mean_difference": -0.185, "mean_absolute_difference_as_percent_of_the_mean_size": 2.4, "mean_absolute_difference_in_changes_between_members_as_percent_of_their_mean_size": null}, "HSE06 against r²SCAN": {"on_each_member's_sign": {"agree": 10, "disagree": 0}, "on_each_pair's_order": {"agree": 0, "disagree": 0, "too_close_to_tell": 45}, "mean_difference": -0.351, "mean_absolute_difference_as_percent_of_the_mean_size": 3.5, "mean_absolute_difference_in_changes_between_members_as_percent_of_their_mean_size": null}}}]}